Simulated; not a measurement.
{"formula": "Ti2NiCu", "space_group": "P4/mmm", "property": "a calculation that gave no result", "of": {"calculation": "the spins' linear response", "settings": {"transition": "Néel", "functional": "r2SCAN"}}, "method": {"name": "the spins' linear response, for the crystal as relaxed in r²SCAN", "program": "dft"}, "notes": ["The remaining notes are on the crystal's structure and ground state.", "r²SCAN can give a metal moments that are too large, or that the real one lacks, and can choose the wrong order."], "caution": "The crystal's structure or ground state is in some doubt; see the notes after the results.", "structure": {"cell": {"a": 2.967, "c": 6.298}, "sites": [["Ti", "2g", 0, 0, 0.2426], ["Ni", "1c", 0.5, 0.5, 0], ["Cu", "1d", 0.5, 0.5, 0.5]], "relaxed_in": "r²SCAN", "starting_structure": "a calculated one from the Materials Project"}, "ground_state": {"method": "r²SCAN", "program": "dft", "energy_above_hull_meV_per_atom": 76, "magnetic_order": "antiferromagnetic", "kind_of_order_is_decided_in_this_method": false}, "notes_on_the_results": {"notes": ["The calculation in r²SCAN gave no ordering temperature. The response couldn't be completed, as happens where a moment dies on the finer mesh or the state is unstable, so there are no values.", "The remaining notes are on the crystal's structure and ground state.", "Another structure of this formula, one from the Materials Project in space group Pmm2, lies 25 meV per atom below the crystal.", "The magnetic order is undecided, since the lowest states are too close to rank with confidence."]}, "run_times": {"this_calculation": ["r²SCAN single point (8 atoms, 243 k-points, spin-polarised, light settings): 13 s on 4 vCPUs (Intel Xeon).", "r²SCAN single point with exchange couplings, stopped by an error (8 atoms, 784 k-points, spin-polarised): 13 min on 16 vCPUs (Intel Xeon).", "Together these used 3.4 vCPU-hours."]}}